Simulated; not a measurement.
{"material": "bilayer ScHCl", "family": "bilayers of layered halides, oxides and other crystals", "design": {"layer": "ScHCl"}, "joint": "bilayer ScHCl", "method": "Two layers in vacuum, at 0 K, with their atoms and lattice relaxed in r²SCAN+rVV10 (PAW, 500 eV, and 700 eV for the lattice). They are also pressed up to 1.2 Å closer and relaxed again, and the lower minimum is kept. Stiffnesses are those between the layers' centres of mass, with each plane of atoms free to move as a whole, and that for shear is the mean of two directions. The parted layers keep the joint's lattice. Where a crystal has two unlike gaps that alternate, only one is calculated. Band gaps are found on a k-mesh, where any spin–orbit shift is r²SCAN's, and any shift to HSE06 is interpolated from a mesh that may be coarser. Energies and forces have no spin–orbit coupling or dipole correction. No other stacking, magnetic order or charge-density wave is sought.", "check_against_measurements": {"summary": "The gap was compared with those of 43 bulk crystals (Crystallography Open Database), 36 of them with halogens outermost. On the 40 that gave a value it was 0.02 Å too wide on average, and 0.11 Å off in a change between two of them, against 1.0 Å for predicting none. Only three had gaps under 2 Å, which came out about 0.16 Å too narrow, and without them the error is 0.09 Å against 0.46. All but one had at most 8 atoms in a layer's cell, as only half of the list does. The comparison leaves out hydroxides, which are unchecked, and five layers with pnictogens outermost that had been compared earlier, one of which was 1.1 Å wider than its bulk crystal. The stiffnesses were compared with 13 crystals' each, nearly all from a bulk crystal's elastic constants or vibrations, which needn't be a bilayer's. A change in the shear stiffness was off by a factor of 2.3, against 2.7 for predicting none, and one in the normal stiffness by a factor of 2.6, which is no better than predicting none. Without that same pnictogen the factors are 1.5 and 1.9. The work of separation is unchecked.", "properties": {"gap between the layers": {"bar": "met", "least_change_taken_as_resolved": "0.35 Å"}}, "failed": {"normal stiffness": "an error in a change of 0.96 in the logarithm, against a bar of 0.25 and 0.88 for predicting no change"}}, "caution": "Some of these results are doubtful; see the notes after them.", "start": "The layers began as they lie in a library's structure of the crystal, in space group 166, which a learned potential had relaxed. Their gap began at 3.49 Å. Once relaxed, they were pressed 1.2 Å closer and relaxed again, which led to the same energy, within 0.002 J/m².", "spins": "The calculation has no spin polarisation, since parallel spins didn't lower the energy of one layer, as it began, by over 5 meV a cell.", "k_mesh": [18, 18], "values": {"normal_stiffness_GPa_per_nm": 51.3, "breathing_mode_per_cm": 33.4, "breathing_mode_share_of_rigid_motion": 1.0, "shear_stiffness_GPa_per_nm": 11.8, "shear_modes_per_cm": [16.0, 16.0], "gap_between_outermost_nuclei_angstrom": 3.059, "nearest_atoms": "Cl–Cl", "nearest_distance_angstrom": 3.66, "work_of_separation_J_per_m2": 0.24, "rigid_pull_angstrom_and_J_per_m2": [[-0.3615, 0.0559], [-0.1815, 0.0114], [-0.0015, 0.0], [0.1785, 0.0072], [0.3585, 0.0239], [0.5385, 0.0444], [0.7185, 0.0655], [0.8985, 0.0855], [1.0785, 0.1036]], "one_layer_as_it_lies_in_the_joint": {"method": "r²SCAN+rVV10 without spin–orbit coupling", "band_gap_eV": 0}, "bilayer": {"method": "r²SCAN+rVV10 without spin–orbit coupling", "band_gap_eV": 0}}, "structure_before_relaxing": {"lattice_angstrom": [[3.4952, 0.0, 0.0], [-1.7476, 3.027, 0.0], [0.0, 0.0, 29.16]], "symbols": ["Sc", "H", "Sc", "Cl", "H", "Cl", "Sc", "H", "Sc", "Cl", "H", "Cl"], "positions_angstrom": [[0.0, 0.0, 11.219], [0.0, 0.0, 9.217], [0.0, 2.018, 8.71], [1.748, 1.009, 12.836], [0.0, 2.018, 10.711], [1.748, 1.009, 7.092], [1.748, 1.009, 20.45], [1.748, 1.009, 18.449], [0.0, 0.0, 17.941], [0.0, 2.018, 22.068], [0.0, 0.0, 19.943], [0.0, 2.018, 16.324]], "layer": [0, 0, 0, 0, 0, 0, 1, 1, 1, 1, 1, 1]}, "structure": {"lattice_angstrom": [[3.4744, 0.0, 0.0], [-1.7372, 3.0089, 0.0], [0.0, 0.0, 29.16]], "symbols": ["Sc", "H", "Sc", "Cl", "H", "Cl", "Sc", "H", "Sc", "Cl", "H", "Cl"], "positions_angstrom": [[0.0, 0.0, 11.44], [0.0, 0.0, 9.44], [0.0, 2.006, 8.933], [1.737, 1.003, 13.051], [0.0, 2.006, 10.932], [1.737, 1.003, 7.319], [1.737, 1.003, 20.229], [1.737, 1.003, 18.229], [0.0, 0.0, 17.722], [0.0, 2.006, 21.842], [0.0, 0.0, 19.721], [0.0, 2.006, 16.11]], "layer": [0, 0, 0, 0, 0, 0, 1, 1, 1, 1, 1, 1]}, "notes_on_the_results": {"warnings": ["The lack of a band gap may be false. Many crystals with a partly filled d shell owe theirs to opposed spins, ordered orbitals or a distortion, and none of those was sought."]}, "run_times": ["r²SCAN+rVV10 single points (6 atoms): 8 s on 4 vCPUs (AMD EPYC).", "r²SCAN+rVV10 single points (6 atoms): 11 s on 16 vCPUs (AMD EPYC).", "r²SCAN+rVV10 relaxation of the lattice in the DFT code, 2 runs (12 atoms): 64 to 65 s each on 16 vCPUs (AMD EPYC).", "r²SCAN+rVV10 relaxation (12 atoms): 6 s on 16 vCPUs (AMD EPYC).", "r²SCAN+rVV10 relaxation, 2 runs (6 atoms): 30 to 31 s each on 4 vCPUs (AMD EPYC).", "r²SCAN+rVV10 single points, 7 runs (12 atoms): 20 to 393 s each on 16 vCPUs (AMD EPYC, Intel Xeon).", "r²SCAN+rVV10 band edges, 2 runs (6 to 12 atoms): 8 s each on 16 vCPUs (AMD EPYC, Intel Xeon)."]}